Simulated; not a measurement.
{"formula": "Y2ZnAl2", "space_group": "C2/m", "property": "electric field gradients and quadrupole couplings", "method": {"name": "r²SCAN", "program": "dft", "known_error": "In our tests on 74 crystals, none a known magnet or with a U, 83 quadrupole couplings lay typically 10% from the measured ones, but small ones can be far off, and in four salts with nearly degenerate d orbitals Fe's Mössbauer splittings were mostly 1.6 to 3 times too large."}, "notes": ["The gradients are for atoms at rest. Vzz is the tensor's principal value of largest size. A coupling is the size of eQVzz/h, for the isotope's tabulated quadrupole moment Q (Stone, IAEA, INDC(NDS)-0833, 2021). A site's number counts its element's sites in the structure's order.", "The gradients are those of the magnetic state, whose order, uneven filling of the orbitals or slight distortion can give a site a gradient or an asymmetry that the structure's symmetry forbids. Where it makes a site's atoms differ, the largest is given. An NQR line leaves out the hyperfine field of that order, which would split it.", "The remaining notes are on the crystal's structure and ground state.", "r²SCAN can give a metal moments that are too large, or that the real one lacks, and can choose the wrong order."], "caution": "Some of these results are doubtful; see the notes after them.", "values": {"sites": {"Y1": {"Vzz_1e21_V_per_m2": 3.9, "asymmetry": 0.89}, "Y2": {"Vzz_1e21_V_per_m2": 3.25, "asymmetry": 0.81}, "Zn": {"Vzz_1e21_V_per_m2": 3.38, "asymmetry": 0.41, "isotope": "67Zn", "quadrupole_coupling_size_MHz": 9.96, "highest_NQR_line_MHz": 2.9}, "Al1": {"Vzz_1e21_V_per_m2": 1.66, "asymmetry": 0.16, "Vzz_axis": "at 77° to its shortest bond (to Zn)", "isotope": "27Al", "quadrupole_coupling_size_MHz": 5.87, "highest_NQR_line_MHz": 1.75}, "Al2": {"Vzz_1e21_V_per_m2": 1.07, "asymmetry": 0.96, "Vzz_axis": "at 36° to its shortest bond (to Zn)", "isotope": "27Al", "quadrupole_coupling_size_MHz": 3.78, "highest_NQR_line_MHz": 1.01}}}, "structure": {"cell": {"a": 10.749, "b": 4.436, "c": 10.557, "beta": 117.63}, "sites": [["Y", "4i", 0.0127, 0, 0.3302], ["Y", "4i", 0.1842, 0, 0.0974], ["Zn", "4i", 0.2738, 0, 0.653], ["Al", "4i", 0.3579, 0, 0.4366], ["Al", "4i", 0.4864, 0, 0.119]], "relaxed_in": "r²SCAN", "starting_structure": "a calculated one from the Alexandria database"}, "ground_state": {"method": "r²SCAN", "program": "dft", "energy_above_hull_meV_per_atom": 0, "magnetic_order": "ferromagnetic", "kind_of_order_is_decided_in_this_method": false}, "notes_on_the_results": {"notes": ["By Löwdin's projections, Al1's p orbital along the axis of Vzz holds 0.86 electrons, and the two across it 0.97 each on average; Al2's p orbital along the axis of Vzz holds 0.83 electrons, and the two across it 0.95 each on average. These counts move charge from anions to cations, so they compare only between sites with like neighbours, and to about 0.03 electron. In our tests an imbalance of under 0.2 electron followed the gradient poorly.", "At Y1, Y2 and Zn, a coarser mesh of k-points may change the gradient by up to a quarter, or by 0.04 × 10²¹ V/m² where it is small.", "Where the asymmetry is near 1, Vzz's sign and axis say little.", "The remaining notes are on the crystal's structure and ground state.", "The magnetic order is undecided, since the lowest states are too close to rank with confidence."]}, "run_times": {"this_property": ["r²SCAN single point with electric field gradients, 2 runs (10 atoms, spin-polarised): 73 s (960 k-points) and 2.2 min (2,304 k-points) on 16 vCPUs (AMD EPYC).", "r²SCAN single point (10 atoms, 512 k-points, spin-polarised): 58 s on 16 vCPUs (AMD EPYC).", "Together these used 70 vCPU-minutes."]}}